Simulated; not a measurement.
{"formula": "MgRh6P4", "space_group": "P-6m2", "property": "orbital make-up of the electronic states", "method": {"name": "r²SCAN, with Löwdin's projections of the states", "program": "our DFT code", "known_error": "In our tests on 61 crystals, our DFT code and VASP agreed within 0.05 eV on a centre and 1 point on a share nine times in ten, but another choice of orbitals often changes a share by 10 to 60% of itself, and typically moves a centre by 0.1 eV, or by 0.3 for an early metal's d and 0.7 for a metal's p."}, "notes": ["Our DFT code projects the states on free atoms' orbitals, made orthogonal by Löwdin's method, and our own script averages over energy, so counts and shares are approximate.", "A shell's centre is the mean energy of the middle 80% of its filled states, over all its element's atoms, and its marks are the means around their 10% and 90% points. Its count includes its share of the bonds, so a formally empty shell has one too.", "Energies are from the Fermi level, and states are counted down to −12 eV, or −17 for P 3p. A shell may have gaps between its marks, so its centre is a mean and needn't be a level. Weight in a distant band can pull a mark far out, and the centre too.", "Densities of states are of both spins, and are converged to about 5%, except beside narrow peaks and in dips. Those at the Fermi level are averaged over about 0.1 eV, so beside a steep edge they take in its tail.", "The rest of the states lies in shells that aren't named, such as most elements' outer s, or in no orbital, as between the atoms. Most metals' empty p shells aren't projected on, so their neighbours' counts and shares take in part of that weight."], "values": {"filled_shells": {"Rh 4d": {"electrons_per_atom": 8.2, "centre_eV": -3.38, "lower_mark_eV": -6.3, "upper_mark_eV": -1.2}, "P 3p": {"electrons_per_atom": 3.5, "centre_eV": -5.54, "lower_mark_eV": -7.5, "upper_mark_eV": -2.0}}, "states_at_the_fermi_level_per_eV_per_atom": 0.4, "mean_states_per_eV_per_atom_in_ranges_from_the_fermi_level": {"−1.5 to 0 eV": 0.45, "−0.3 to 0 eV": 0.42, "0 to 0.3 eV": 0.47, "0 to 1.5 eV": 0.37}, "shares_at_the_fermi_level_percent": {"Rh 4d": 68, "P 3p": 22, "the rest": 10}, "states_at_the_fermi_level_per_eV_per_atom_of_its_element": {"Rh 4d": 0.5, "P 3p": 0.24}}, "structure": {"cell": {"a": 7.026, "c": 3.532}, "sites": [["Mg", "1a", 0, 0, 0], ["Rh", "3j", 0.5339, 0.4661, 0], ["Rh", "3k", 0.1923, 0.8077, 0.5], ["P", "1c", "1/3", "2/3", 0], ["P", "3k", 0.8135, 0.1865, 0.5]], "relaxed_in": "r²SCAN", "starting_structure": "a measured one from the Crystallography Open Database"}, "ground_state": {"method": "r²SCAN", "program": "our DFT code", "energy_above_hull_meV_per_atom": 32, "magnetic_order": "none"}, "notes_on_the_results": {"notes": ["Within 1.5 eV of the Fermi level the density of states, per eV and atom and averaged over about 0.1 eV, is highest (0.73) at the upper end of that range. Within 1.5 eV of the Fermi level it is lowest (0.13) at +1.00 eV."]}, "run_times": {"this_property": ["Our DFT code, r²SCAN single point with density of states (11 atoms, 360 k-points, 2,299-point k-mesh for the density of states): 23 s on 16 vCPUs (AMD EPYC)."]}}